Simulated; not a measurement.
{"material": "amorphous SiO₂/largely crystalline HfO₂ with an oxide layer of 50% Ge and 50% Zr", "family": "dipole layers between amorphous silica and largely crystalline hafnia", "design": {"dopant": "Ge", "codopant": "Zr", "share": 50}, "added_cations_1e14_per_cm2": {"Ge": 3.63, "Zr": 3.63}, "method": "Learned potentials made this structure. NEP89 quenched the two films, and PET-MAD relaxed them, and then, with every mass set to 25 u, melted the middle of the stack at 5000 K, held it at 3200 K for 4.5 ps, cooled it to 1400 K in 9 ps and then to 100 K, and relaxed it. r²SCAN at 500 eV (PAW, Γ point, dipole correction) then relaxed it for up to 12 steps, towards 0.12 eV/Å. Atoms tagged 0 stayed where the potentials put them, and those tagged 2 moved as one body. The undoped stacks' and crystalline oxides' values were calculated beforehand in the DFT code, with the same PAW files. A threshold shift is the vacuum step of a blank, which is the same stack with a layer of HfO₂, less this stack's.", "check_against_measurements": "This method missed its check: for six elements, differences between mean shifts were 0.32 V off, where 0.25 was allowed and predicting no change gives 0.44. That supports a large change's direction, and not its size. The other quantities are unchecked. No measured shift was compared for Ge. No measured shift was compared for Zr.", "limits": "There is no silicon channel, gate metal or fixed charge, and the layer was put at the interface by hand. The potentials have no explicit long-range electrostatics. PET-MAD's energies favour large dipoles more than r²SCAN's do, so it probably exaggerates differences between layers. The slab's free faces can set its gap. The melt's height is fixed by an assumed volume for each oxide, which the added thickness mostly repeats.", "note": "This is one small glass. Its step scatters from glass to glass by 0.6 to 1.2 V, depending on the layer, so only the mean of many is a prediction. A state's shares are as the DFT code divides it among the atoms, and another division would give other shares.", "zero_of_the_shifts": "The blank only adds HfO₂ to HfO₂, which should shift nothing, yet its vacuum step lies 0.26 ± 0.05 V from that of the stack with no layer, for an unknown cause. So the zero of these shifts is unsure by about that much, and those from the blank were mostly more negative than the measured ones. This layer's mean shift is negative from the blank and positive from the stack with no layer, so the calculation doesn't show which way it moves a threshold.", "threshold_shift_of_all_cells_V": {"mean": -0.046, "standard_error": 0.062, "cells": 127, "mean_from_the_stack_with_no_layer": 0.218}, "r2SCAN": {"vacuum_step_hafnia_less_silica_eV": -1.271, "slab_gap_eV": 4.478, "highest_filled_state_shares": {"O": 0.95, "Si": 0.0, "Hf": 0.05, "Zr": 0.0, "Ge": 0.0}, "lowest_empty_state_shares": {"O": 0.39, "Si": 0.0, "Hf": 0.59, "Zr": 0.02, "Ge": 0.0}, "threshold_shift_V": 0.523, "largest_force_left_eV_per_angstrom": 0.983, "dopants": {"Ge": {"effective_coordination_number": 4.19, "oxygen_bond_angstrom": 1.771, "share_of_its_oxygens_on_Si": 0.38, "share_of_its_oxygens_on_Hf": 0.38}, "Zr": {"effective_coordination_number": 4.9, "oxygen_bond_angstrom": 2.057, "share_of_its_oxygens_on_Si": 0.44, "share_of_its_oxygens_on_Hf": 0.39}}, "Si_O_Si_bridges": 40, "oxygens_on_one_Si": 16, "O_O_bonds": 0}, "structure_from_the_learned_potentials": {"cell_angstrom": [10.5, 10.5, 29.0], "elements": "O Si Si O Si Si O O O O O O O O Si Si O Si O O Si O Si O O O O O O O O O Si Si Si Si O Si O O O O O O O O O Si Si Si O O Si O Si Si Si O O Si O Si O O O O O O O O Si O O O O Hf O Hf Hf O O Hf O O Hf O O O O O O O O O Hf O O O O Hf Hf O Hf Hf Hf O O Hf O Hf O O Hf Hf Hf O Hf O Hf Hf O Hf O O O O O O O O O O O O Hf O O Hf O O Hf Hf O O O Zr O O Ge O O O O O Ge Ge O O Zr Zr O O O O Ge Zr O O", "tags": "001111010100100111101010100001111000001110011111100001000101111000001001212112212111211222221112121212211222212222211212111111122121111222211212111111111111111111111111", "positions_angstrom": [[3.792, 8.636, 7.7], [7.759, 6.128, 5.967], [8.607, 1.018, 8.784], [9.059, 1.361, 13.178], [10.257, 8.926, 8.825], [1.626, 10.305, 11.063], [2.529, 9.743, 5.771], [4.014, 4.968, 9.876], [0.84, 8.974, 7.574], [9.706, 7.399, 9.012], [9.82, 1.981, 8.103], [0.315, 0.647, 6.083], [0.49, 9.589, 10.141], [5.934, 2.507, 5.677], [5.158, 8.145, 8.442], [8.118, 1.742, 11.935], [8.414, 3.334, 11.764], [3.12, 1.293, 9.033], [2.563, 2.786, 9.387], [5.305, 6.587, 8.059], [2.086, 2.357, 12.645], [7.894, 6.068, 7.578], [6.495, 5.421, 13.231], [7.062, 10.428, 5.631], [6.572, 1.544, 12.516], [6.581, 5.103, 5.519], [7.075, 1.338, 7.829], [5.059, 8.904, 5.394], [7.426, 7.683, 5.558], [5.129, 8.366, 10.04], [1.86, 9.374, 12.332], [6.21, 0.414, 10.133], [7.556, 4.184, 10.687], [0.003, 4.905, 6.106], [1.467, 10.311, 6.856], [2.9, 5.617, 5.9], [6.392, 8.9, 7.699], [5.436, 4.038, 5.984], [4.644, 2.487, 10.732], [2.105, 7.476, 13.983], [6.792, 3.111, 9.691], [0.161, 3.307, 5.953], [8.515, 2.015, 5.78], [6.572, 5.061, 11.628], [1.329, 1.298, 11.7], [0.181, 9.244, 14.361], [2.543, 3.694, 11.822], [10.335, 4.831, 16.416], [5.7, 1.856, 9.574], [7.073, 1.446, 6.21], [10.377, 5.223, 7.705], [4.625, 1.343, 8.408], [3.629, 8.592, 6.064], [8.609, 5.068, 9.834], [6.535, 8.962, 6.06], [9.963, 1.967, 6.483], [4.356, 5.309, 8.324], [9.808, 0.989, 15.879], [9.2, 5.596, 5.385], [3.447, 3.574, 10.481], [2.953, 0.127, 10.167], [1.718, 9.041, 13.909], [9.02, 9.969, 8.486], [1.372, 5.433, 5.432], [4.016, 4.548, 5.313], [2.956, 5.472, 7.526], [5.168, 4.098, 7.6], [2.117, 0.875, 7.93], [4.786, 2.882, 16.152], [3.246, 7.139, 5.492], [9.157, 5.873, 8.558], [8.571, 1.184, 10.423], [4.473, 7.422, 23.687], [1.005, 9.411, 19.864], [0.975, 10.236, 23.642], [6.261, 10.076, 19.276], [4.511, 9.191, 20.081], [0.975, 3.616, 22.152], [4.475, 8.868, 22.165], [5.342, 0.422, 14.933], [6.227, 5.031, 21.67], [2.869, 5.072, 19.572], [6.431, 4.075, 14.162], [5.796, 8.829, 17.681], [4.474, 3.615, 22.154], [8.004, 0.193, 18.156], [2.632, 9.222, 17.655], [6.227, 10.281, 21.68], [0.974, 4.982, 23.627], [7.972, 10.236, 23.641], [7.977, 4.983, 23.627], [2.725, 5.03, 21.671], [7.577, 6.263, 19.289], [8.058, 3.714, 19.966], [2.863, 10.14, 19.462], [7.972, 2.178, 23.683], [4.723, 6.105, 19.141], [7.972, 7.423, 23.685], [1.885, 6.681, 19.242], [6.224, 6.278, 23.257], [5.13, 7.008, 17.415], [4.473, 2.176, 23.685], [0.975, 8.87, 22.167], [4.174, 9.873, 16.26], [8.023, 2.24, 18.294], [2.725, 2.501, 21.87], [9.725, 7.755, 21.875], [7.974, 8.869, 22.166], [9.723, 10.282, 21.685], [6.295, 4.821, 19.622], [6.224, 7.755, 21.874], [2.724, 10.282, 21.683], [9.724, 6.276, 23.257], [9.723, 1.034, 23.266], [2.724, 6.278, 23.257], [1.062, 3.95, 19.894], [1.248, 7.673, 17.698], [0.974, 2.178, 23.682], [9.414, 5.675, 19.54], [6.224, 1.03, 23.264], [6.292, 1.623, 19.235], [9.57, 9.678, 19.133], [7.76, 2.766, 16.222], [10.003, 1.572, 18.782], [4.549, 0.396, 18.052], [3.093, 4.725, 14.859], [2.669, 1.617, 19.415], [9.724, 2.503, 21.871], [4.478, 10.234, 23.639], [2.711, 9.87, 14.887], [4.476, 4.982, 23.627], [6.254, 3.702, 17.94], [9.963, 7.475, 18.937], [9.551, 4.572, 17.856], [1.206, 2.552, 18.363], [9.725, 5.03, 21.669], [6.223, 2.502, 21.871], [7.973, 3.617, 22.152], [2.725, 7.756, 21.875], [4.503, 3.677, 20.038], [4.435, 2.414, 18.24], [2.724, 1.033, 23.265], [7.91, 9.052, 20.059], [0.974, 7.422, 23.686], [2.936, 3.919, 17.941], [2.731, 2.929, 15.456], [3.513, 1.968, 13.497], [5.049, 8.183, 15.33], [5.677, 9.6, 11.147], [5.198, 6.424, 13.378], [0.793, 3.441, 16.435], [5.963, 5.645, 16.247], [7.657, 6.464, 13.704], [0.578, 6.242, 16.478], [9.637, 9.766, 15.65], [5.082, 1.0, 13.324], [3.272, 6.922, 16.751], [6.86, 8.975, 12.257], [9.561, 2.527, 14.719], [3.634, 6.557, 14.708], [2.604, 1.609, 16.93], [4.496, 10.204, 12.299], [9.485, 4.522, 15.091], [8.083, 9.123, 15.213], [6.297, 3.879, 15.98], [6.77, 8.178, 14.081], [1.153, 2.646, 13.943], [10.276, 9.201, 17.202]]}, "structure_after_r2SCAN": {"cell_angstrom": [10.5, 10.5, 29.0], "elements": "O Si Si O Si Si O O O O O O O O Si Si O Si O O Si O Si O O O O O O O O O Si Si Si Si O Si O O O O O O O O O Si Si Si O O Si O Si Si Si O O Si O Si O O O O O O O O Si O O O O Hf O Hf Hf O O Hf O O Hf O O O O O O O O O Hf O O O O Hf Hf O Hf Hf Hf O O Hf O Hf O O Hf Hf Hf O Hf O Hf Hf O Hf O O O O O O O O O O O O Hf O O Hf O O Hf Hf O O O Zr O O Ge O O O O O Ge Ge O O Zr Zr O O O O Ge Zr O O", "tags": "001111010100100111101010100001111000001110011111100001000101111000001001212112212111211222221112121212211222212222211212111111122121111222211212111111111111111111111111", "positions_angstrom": [[3.792, 8.636, 7.7], [7.759, 6.128, 5.967], [8.651, 0.982, 8.77], [9.388, 1.243, 13.041], [10.281, 8.912, 8.832], [1.804, 10.115, 11.03], [2.529, 9.743, 5.771], [4.061, 4.921, 9.874], [0.84, 8.974, 7.574], [9.708, 7.396, 9.015], [9.82, 1.981, 8.103], [0.315, 0.647, 6.083], [0.536, 9.583, 10.137], [5.934, 2.507, 5.677], [5.158, 8.145, 8.442], [8.365, 1.674, 11.886], [8.595, 3.264, 11.69], [3.146, 1.237, 9.031], [2.623, 2.71, 9.478], [5.305, 6.587, 8.059], [2.473, 2.165, 12.711], [7.894, 6.068, 7.578], [6.748, 5.364, 13.198], [7.062, 10.428, 5.631], [6.849, 1.445, 12.468], [6.581, 5.103, 5.519], [7.075, 1.338, 7.829], [5.059, 8.904, 5.394], [7.426, 7.683, 5.558], [5.173, 8.299, 10.035], [2.133, 8.96, 12.088], [6.355, 0.339, 10.021], [7.674, 4.093, 10.653], [0.003, 4.905, 6.106], [1.467, 10.311, 6.856], [2.9, 5.617, 5.9], [6.392, 8.9, 7.699], [5.436, 4.038, 5.984], [4.831, 2.437, 10.685], [2.141, 6.819, 13.546], [6.943, 3.037, 9.627], [0.161, 3.307, 5.953], [8.515, 2.015, 5.78], [6.705, 4.961, 11.605], [1.678, 1.029, 11.887], [0.484, 8.979, 14.104], [2.802, 3.536, 11.9], [10.849, 4.544, 16.318], [5.824, 1.79, 9.477], [7.073, 1.446, 6.21], [10.377, 5.223, 7.705], [4.625, 1.343, 8.408], [3.629, 8.592, 6.064], [8.681, 5.039, 9.821], [6.535, 8.962, 6.06], [9.963, 1.967, 6.483], [4.356, 5.309, 8.324], [10.347, 0.703, 15.78], [9.2, 5.596, 5.385], [3.603, 3.494, 10.497], [3.054, -0.016, 10.066], [1.884, 8.408, 13.576], [9.047, 9.94, 8.446], [1.372, 5.433, 5.432], [4.016, 4.548, 5.313], [2.956, 5.472, 7.526], [5.168, 4.098, 7.6], [2.117, 0.875, 7.93], [5.432, 2.523, 15.985], [3.246, 7.139, 5.492], [9.157, 5.873, 8.558], [8.718, 1.095, 10.39], [5.198, 6.872, 23.43], [1.754, 8.85, 19.625], [1.7, 9.686, 23.386], [6.997, 9.533, 19.067], [5.21, 8.644, 19.834], [1.7, 3.066, 21.896], [5.2, 8.318, 21.908], [5.73, -0.062, 14.661], [6.952, 4.481, 21.414], [3.543, 4.579, 19.304], [6.827, 3.996, 14.096], [6.759, 8.173, 17.688], [5.199, 3.065, 21.898], [8.699, -0.229, 17.962], [3.259, 8.752, 17.489], [6.952, 9.731, 21.424], [1.699, 4.432, 23.37], [8.698, 9.685, 23.385], [8.702, 4.432, 23.371], [3.45, 4.48, 21.415], [8.414, 5.82, 19.554], [8.66, 3.114, 19.742], [3.6, 9.645, 19.277], [8.697, 1.628, 23.426], [5.316, 5.655, 18.951], [8.697, 6.872, 23.429], [2.128, 5.941, 19.085], [6.949, 5.728, 23.0], [5.631, 6.691, 17.205], [5.198, 1.626, 23.429], [1.7, 8.319, 21.911], [4.326, 9.723, 15.989], [8.626, 1.815, 18.113], [3.45, 1.951, 21.613], [10.45, 7.205, 21.619], [8.7, 8.319, 21.909], [10.448, 9.732, 21.429], [7.015, 4.488, 19.373], [6.949, 7.205, 21.618], [3.449, 9.732, 21.426], [10.449, 5.726, 23.001], [10.448, 0.484, 23.01], [3.449, 5.727, 23.0], [1.813, 3.328, 19.671], [1.814, 7.266, 17.572], [1.7, 1.628, 23.425], [10.277, 5.383, 19.422], [6.949, 0.48, 23.007], [6.921, 1.109, 18.993], [10.266, 9.321, 18.966], [8.333, 2.428, 15.991], [10.703, 1.065, 18.667], [5.224, -0.147, 17.772], [3.867, 4.554, 14.666], [3.393, 1.111, 19.058], [10.449, 1.953, 21.615], [5.204, 9.684, 23.382], [3.053, 8.848, 14.642], [5.201, 4.431, 23.371], [6.942, 3.21, 17.788], [10.511, 7.191, 18.673], [10.053, 4.321, 17.735], [1.844, 2.013, 18.158], [10.45, 4.48, 21.413], [6.948, 1.952, 21.614], [8.698, 3.067, 21.896], [3.45, 7.206, 21.618], [5.204, 3.196, 19.78], [5.209, 1.899, 18.048], [3.449, 0.482, 23.008], [8.642, 8.623, 19.863], [1.7, 6.872, 23.43], [3.632, 3.39, 17.65], [3.338, 2.895, 15.487], [3.936, 1.832, 13.516], [5.399, 7.887, 15.426], [5.85, 9.526, 11.061], [5.455, 6.365, 13.382], [1.387, 3.217, 16.466], [6.746, 5.291, 16.446], [7.916, 6.421, 13.628], [1.081, 5.959, 16.27], [10.114, 9.482, 15.541], [5.4, 0.832, 13.213], [3.653, 6.413, 16.685], [7.003, 8.884, 12.19], [10.058, 2.238, 14.606], [3.8, 6.483, 14.59], [3.198, 1.017, 16.408], [4.645, 10.195, 12.129], [10.005, 4.212, 15.005], [8.51, 9.004, 15.083], [6.904, 3.592, 15.849], [7.05, 8.137, 14.061], [1.629, 2.5, 14.04], [10.966, 8.882, 16.968]]}, "run_times": ["melt and quench of 2 cells with the learned potential PET-MAD, 64 runs (168 atoms): 2,109 to 6,136 s each on 4 vCPUs (AMD EPYC, Intel Xeon).", "r²SCAN relaxation, 128 runs (168 atoms): 109 to 1,569 s each on 16 vCPUs (AMD EPYC, Intel Xeon).", "HSE06 single point, 4 runs (168 atoms): 424 to 1,477 s each on 16 vCPUs (AMD EPYC, Intel Xeon)."]}